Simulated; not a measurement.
{"material": "PtSi on InGaP₂(110)", "family": "semiconductors under one contact", "design": {"semiconductor": "InGaP2", "face": "(110)", "contact": "PtSi"}, "name": "PtSi on InGaP₂(110)", "semiconductor": "InGaP2", "semiconductor_face": "(110)", "contact": "PtSi", "contact_structure": "MnP type", "contact_space_group": "Pnma", "spin": "none, so any magnetic order is left out", "terminating_element": null, "segregated_element": null, "method": "Periodic cells of alternating semiconductor and contact, each with two interfaces and its own orientation of the contact, which takes the strain. The learned potential PET-MAD chose each cell's endings and arrangement. Our DFT code then relaxed all but the semiconductor's middle in r²SCAN (PAW, 480 eV). A barrier joins r²SCAN's Fermi level to the bulk's HSE06 band edges through the electrostatic potential in that middle, with spin–orbit coupling in the valence edge. It and the interface energy are means of the cell's two interfaces. The interface energy is against the bulk semiconductor and the strained contact, whose strain energy is the learned potential's, at the chemical potentials given, which are in the middle of any range that is left free, and against the pure element for any added atoms. That with no reservoir has each cell at the potentials that favour it least, of those that the two crystals allow with the difference between the two mixed elements held as given. A relaxation has settled once its forces are under 0.12 eV/Å and the next step promises under 0.03 eV, or once they are under 0.35 eV/Å and two steps have gained under 0.03 eV.", "check_against_measurements": {"summary": "The calculated electron barriers were compared with 84 published values, for cleanly laid metals and a few silicides on 16 semiconductors, and their difference between two semiconductors under one contact was 0.42 eV off (root mean square), or 0.38 eV without two partly finished cases. Diamond, SiC, GaN and ZnO were then set aside, as their barriers had been 0.6 to 1.2 eV off in separate checks of changing the contact, and on the other eleven it was 0.30 eV off, against 0.58 eV for predicting none, with barriers that were 0.16 eV too low on average, and nearly 0.4 eV on ZnS, ZnTe and CdTe. The difference between two contacts on one III–V crystal was worse than predicting none, and so was that between two nitrides or other such compounds on Si or Ge. On Ge, counting a later comparison, six of the seven contacts that were calculated under 0.35 eV measure 0.49 to 0.60. The ordered alloys, InAs, GaSb, AlSb, AlP, BP, BAs, BeTe, CdSe, the polar faces of CdS, compound contacts on any of these but Si and Ge, hole barriers, interface energies and the effect of changing the face are unchecked.", "properties": {"electron barrier": {"bar": "missed, with an error in a change of 0.42 eV, against a bar of 0.40 and 1.50 for predicting no change, once two partly finished cases are counted", "least_change_taken_as_resolved": "0.45 eV"}}, "failed": {"a barrier's change between two contacts on one III–V crystal": "an error in a change of 0.22 eV, against a bar of 0.40 and 0.17 for predicting no change", "a barrier's change between two nitrides or other such compounds on Si or Ge": "an error in a change of 0.36 eV, against a bar of 0.40 and 0.26 for predicting no change"}}, "notes": ["every interface is clean and at 0 K; the search lets the outer 3 to 4 Å of each crystal mix, which for a reactive metal can take up most or all of the contact, as that may be only 11 Å thick", "the search is short and can miss the lowest arrangement, and the barriers have no image lowering or band bending", "the k-mesh is shifted to leave out the zone's centre, so states at a band's very edge aren't sampled; a negative barrier means that the Fermi level lies in the band, and its size is rough", "VASP supplied the band edges' small steps from the k-mesh to the true extrema, and the spin–orbit shift", "the two mixed elements' chemical potentials differ as the energies of formation of InP and GaP do, or as nearly as the contact allows", "InGaP₂ is an ordered crystal, which stands for the alloy with equal parts"], "electron_barrier_eV": 0.88, "hole_barrier_eV": 0.86, "hse06_band_gap_eV": 1.73, "interface_energy_J_per_m2": 0.79, "interface_energy_with_no_reservoir_J_per_m2": 1.32, "values_are": "means over the cells", "cells_without_a_result": 0, "barrier_standard_error_eV": 0.15, "barrier_standard_error_is": "from these cells' scatter", "chemical_potentials_against_the_elements_eV": {"In": -0.35, "Ga": -0.64, "P": -0.35, "Pt": -0.69, "Si": -0.69}, "cells": [{"contact_face": "(111)", "contact_strains_percent": [5.4, -2.7], "area_angstrom2": 45.7, "formula": "Ga12In16P25Pt19Si15", "electron_barrier_eV": 0.86, "hole_barrier_eV": 0.87, "interface_energy_J_per_m2": 0.62, "rough_electron_barriers_at_the_semiconductors_upper_and_lower_faces_from_the_field_in_its_middle_eV": [1.0, 0.72], "k_mesh": [4, 4, 1], "largest_force_eV_per_angstrom": 0.093, "relaxation_settled": true, "thickest_mixed_layer_angstrom": 0.6, "contact_atoms": 34, "contact_atoms_over_3.6_angstrom_from_the_semiconductors": 18, "structure_from_the_learned_potential": {"lattice_angstrom": [[4.002, 5.714, 0.0], [-4.002, 5.714, 0.0], [0.005, -5.442, 38.191]], "species": ["Pt", "Pt", "Si", "Pt", "Si", "Si", "Pt", "In", "Pt", "Pt", "In", "P", "P", "In", "P", "Ga", "P", "Ga", "In", "In", "P", "P", "Ga", "P", "Ga", "P", "P", "In", "P", "In", "Ga", "P", "Ga", "P", "P", "In", "P", "In", "Ga", "P", "Ga", "P", "P", "In", "P", "In", "Ga", "P", "Ga", "P", "P", "P", "In", "In", "Ga", "Ga", "P", "P", "P", "In", "In", "In", "Pt", "Pt", "Pt", "Si", "Pt", "Si", "Si", "Pt", "Si", "Pt", "Pt", "Si", "Pt", "Pt", "Si", "Si", "Si", "Pt", "Pt", "Si", "Pt", "Pt", "Si", "Si", "Si"], "cartesian_positions_angstrom": [[2.352, 7.266, -16.464], [-0.095, 4.027, -16.049], [-1.862, 5.963, -15.297], [-1.62, 8.385, -15.048], [0.796, 8.304, -14.919], [1.567, 5.384, -14.975], [-0.115, 10.797, -14.684], [-0.097, 2.014, -14.095], [-0.073, 6.42, -13.606], [-1.745, 4.135, -13.592], [-1.843, 8.654, -12.234], [0.148, 10.306, -12.167], [0.087, 4.646, -12.068], [1.43, 7.935, -11.984], [-1.966, 7.136, -10.106], [0.107, 11.466, -10.068], [2.002, 6.877, -9.862], [-0.089, 5.651, -9.918], [-1.98, 8.584, -8.023], [1.982, 8.573, -7.979], [0.022, 10.149, -8.043], [-0.019, 4.369, -7.953], [4.002, 5.714, -6.003], [-2.001, 7.021, -6.003], [0.0, 5.714, -6.003], [2.001, 7.021, -6.003], [0.0, 10.119, -4.002], [2.001, 2.857, -4.002], [0.0, 4.406, -4.002], [-2.001, 2.857, -4.002], [4.002, 5.714, -2.001], [-2.001, 7.021, -2.001], [0.0, 5.714, -2.001], [2.001, 7.021, -2.001], [0.0, 10.119, 0.0], [2.001, 2.857, 0.0], [0.0, 4.406, 0.0], [-2.001, 2.857, 0.0], [4.002, 5.714, 2.001], [-2.001, 7.021, 2.001], [0.0, 5.714, 2.001], [2.001, 7.021, 2.001], [0.0, 10.119, 4.002], [2.001, 2.857, 4.002], [0.0, 4.406, 4.002], [-2.001, 2.857, 4.002], [4.002, 5.714, 6.003], [-2.001, 7.021, 6.003], [0.0, 5.714, 6.003], [2.001, 7.021, 6.003], [-0.035, 10.087, 7.964], [0.036, 4.396, 7.98], [2.008, 8.609, 7.996], [-2.007, 8.507, 8.065], [0.031, 5.7, 9.943], [-0.096, 11.32, 9.978], [2.001, 7.083, 10.0], [-2.05, 6.889, 10.036], [-0.397, 10.061, 12.01], [2.177, 8.121, 12.343], [0.34, 4.779, 12.452], [-1.692, 7.697, 12.437], [-2.511, 4.974, 13.215], [2.617, 5.775, 13.8], [0.284, 2.498, 14.204], [-1.276, 4.225, 14.997], [-1.262, 6.815, 15.097], [1.116, 6.801, 15.298], [1.872, 3.932, 15.237], [0.243, 9.325, 15.551], [-3.621, 6.108, 15.553], [-1.354, 2.5, 16.643], [0.195, 4.928, 16.866], [-1.572, 6.898, 17.503], [-1.434, 9.377, 17.823], [0.104, 0.439, 18.015], [0.969, 9.304, 17.985], [1.704, 6.38, 18.006], [0.316, 2.945, 18.373], [-1.537, 5.081, 19.211], [0.076, 7.464, 19.462], [2.253, 3.726, 20.23], [2.448, 6.164, 20.444], [-0.088, 3.022, 20.721], [-3.186, 6.072, 20.63], [1.526, 8.923, 20.737], [0.108, 5.531, 21.085]]}, "structure_relaxed_in_r2scan": {"lattice_angstrom": [[4.002, 5.714, 0.0], [-4.002, 5.714, 0.0], [0.02, -5.38, 38.206]], "species": ["Pt", "Pt", "Si", "Pt", "Si", "Si", "Pt", "In", "Pt", "Pt", "In", "P", "P", "In", "P", "Ga", "P", "Ga", "In", "In", "P", "P", "Ga", "P", "Ga", "P", "P", "In", "P", "In", "Ga", "P", "Ga", "P", "P", "In", "P", "In", "Ga", "P", "Ga", "P", "P", "In", "P", "In", "Ga", "P", "Ga", "P", "P", "P", "In", "In", "Ga", "Ga", "P", "P", "P", "In", "In", "In", "Pt", "Pt", "Pt", "Si", "Pt", "Si", "Si", "Pt", "Si", "Pt", "Pt", "Si", "Pt", "Pt", "Si", "Si", "Si", "Pt", "Pt", "Si", "Pt", "Pt", "Si", "Si", "Si"], "cartesian_positions_angstrom": [[2.297, 7.248, -16.488], [-0.086, 3.973, -16.096], [-1.895, 5.955, -15.276], [-1.642, 8.35, -15.044], [0.784, 8.308, -14.907], [1.542, 5.363, -14.991], [-0.14, 10.767, -14.691], [-0.136, 1.988, -14.138], [-0.088, 6.408, -13.619], [-1.746, 4.129, -13.581], [-1.832, 8.648, -12.264], [0.18, 10.308, -12.171], [0.089, 4.681, -12.078], [1.481, 7.859, -12.023], [-1.97, 7.161, -10.09], [0.123, 11.467, -10.065], [2.01, 6.873, -9.851], [-0.091, 5.676, -9.912], [-1.981, 8.59, -8.015], [1.983, 8.573, -7.976], [0.026, 10.153, -8.042], [-0.023, 4.379, -7.954], [4.002, 5.714, -6.003], [-2.001, 7.021, -6.003], [0.0, 5.714, -6.003], [2.001, 7.021, -6.003], [0.0, 10.119, -4.002], [2.001, 2.857, -4.002], [0.0, 4.406, -4.002], [-2.001, 2.857, -4.002], [4.002, 5.714, -2.001], [-2.001, 7.021, -2.001], [0.0, 5.714, -2.001], [2.001, 7.021, -2.001], [0.0, 10.119, 0.0], [2.001, 2.857, 0.0], [0.0, 4.406, 0.0], [-2.001, 2.857, 0.0], [4.002, 5.714, 2.001], [-2.001, 7.021, 2.001], [0.0, 5.714, 2.001], [2.001, 7.021, 2.001], [0.0, 10.119, 4.002], [2.001, 2.857, 4.002], [0.0, 4.406, 4.002], [-2.001, 2.857, 4.002], [4.002, 5.714, 6.003], [-2.001, 7.021, 6.003], [0.0, 5.714, 6.003], [2.001, 7.021, 6.003], [-0.037, 10.081, 7.952], [0.031, 4.403, 7.974], [2.014, 8.608, 7.994], [-2.019, 8.51, 8.059], [0.024, 5.699, 9.958], [-0.099, 11.317, 9.955], [2.003, 7.088, 10.004], [-2.06, 6.891, 10.022], [-0.407, 10.05, 11.973], [2.205, 8.099, 12.362], [0.304, 4.78, 12.466], [-1.73, 7.716, 12.407], [-2.556, 4.954, 13.23], [2.643, 5.744, 13.822], [0.317, 2.537, 14.246], [-1.268, 4.216, 14.988], [-1.229, 6.755, 15.054], [1.128, 6.798, 15.279], [1.909, 3.937, 15.269], [0.264, 9.33, 15.58], [-3.629, 6.12, 15.548], [-1.348, 2.467, 16.639], [0.219, 4.918, 16.894], [-1.557, 6.849, 17.487], [-1.425, 9.298, 17.814], [0.109, 0.452, 18.053], [0.964, 9.287, 17.971], [1.723, 6.363, 18.031], [0.319, 2.937, 18.391], [-1.566, 5.042, 19.198], [0.072, 7.447, 19.46], [2.274, 3.766, 20.226], [2.436, 6.2, 20.484], [-0.09, 3.124, 20.75], [-3.193, 6.106, 20.615], [1.528, 8.885, 20.74], [0.088, 5.581, 21.092]]}}, {"contact_face": "(101)", "contact_strains_percent": [5.4, -2.1], "area_angstrom2": 91.5, "formula": "Ga24In29P51Pt48Si41", "electron_barrier_eV": 1.14, "hole_barrier_eV": 0.59, "interface_energy_J_per_m2": 0.68, "rough_electron_barriers_at_the_semiconductors_upper_and_lower_faces_from_the_field_in_its_middle_eV": [1.09, 1.19], "k_mesh": [4, 2, 1], "largest_force_eV_per_angstrom": 0.119, "relaxation_settled": true, "thickest_mixed_layer_angstrom": 0.0, "contact_atoms": 89, "contact_atoms_over_3.6_angstrom_from_the_semiconductors": 61, "structure_from_the_learned_potential": {"lattice_angstrom": [[8.004, 0.0, 0.0], [0.0, 11.427, 0.0], [2.616, -4.059, 41.397]], "species": ["Si", "Si", "Si", "Pt", "Pt", "Pt", "Pt", "Pt", "Si", "Pt", "Si", "Si", "Pt", "Pt", "Si", "Pt", "Pt", "Pt", "Pt", "Si", "Si", "In", "In", "In", "P", "P", "In", "P", "In", "P", "P", "P", "Ga", "Ga", "Ga", "P", "Ga", "In", "In", "In", "In", "P", "P", "P", "P", "Ga", "P", "Ga", "P", "Ga", "P", "Ga", "P", "P", "In", "P", "In", "P", "In", "P", "In", "Ga", "P", "Ga", "P", "Ga", "P", "Ga", "P", "P", "In", "P", "In", "P", "In", "P", "In", "Ga", "P", "Ga", "P", "Ga", "P", "Ga", "P", "P", "In", "P", "In", "P", "In", "P", "In", "Ga", "P", "Ga", "P", "Ga", "P", "Ga", "P", "P", "P", "P", "P", "In", "In", "In", "In", "Ga", "Ga", "Ga", "P", "Ga", "P", "P", "P", "P", "P", "In", "In", "P", "P", "In", "In", "Pt", "Pt", "Pt", "Si", "Pt", "Pt", "Si", "Pt", "Pt", "Pt", "Pt", "Pt", "Si", "Pt", "Pt", "Si", "Si", "Si", "Si", "Si", "Si", "Si", "Si", "Si", "Si", "Si", "Pt", "Pt", "Pt", "Pt", "Pt", "Pt", "Pt", "Pt", "Pt", "Pt", "Pt", "Pt", "Si", "Si", "Si", "Si", "Si", "Si", "Si", "Si", "Si", "Si", "Si", "Si", "Pt", "Pt", "Pt", "Pt", "Pt", "Pt", "Pt", "Pt", "Pt", "Pt", "Pt", "Pt", "Si", "Si", "Si", "Si", "Si", "Si"], "cartesian_positions_angstrom": [[3.627, 7.333, -16.552], [3.624, 11.107, -16.482], [3.609, 3.489, -16.46], [5.983, 7.255, -15.804], [5.978, 3.457, -15.694], [6.055, 10.981, -15.712], [1.935, 1.361, -15.642], [1.952, 5.171, -15.655], [0.419, 7.142, -15.684], [1.954, 9.003, -15.591], [0.385, 3.364, -15.56], [0.425, 10.879, -15.226], [7.614, 1.485, -14.156], [3.764, 7.138, -14.178], [5.28, 1.435, -14.15], [7.477, 5.503, -14.14], [3.735, 11.083, -14.083], [7.59, 8.925, -14.048], [3.726, 3.254, -14.062], [5.183, 9.071, -13.833], [5.233, 5.342, -13.648], [2.23, 5.274, -12.902], [1.986, 1.553, -12.765], [1.948, 8.481, -12.558], [3.991, 10.022, -11.944], [0.022, 4.665, -11.948], [6.715, 2.505, -11.844], [4.568, 4.166, -11.844], [6.877, 9.299, -11.501], [1.994, 7.118, -10.185], [1.923, 1.125, -10.191], [6.026, 7.211, -10.111], [4.045, 5.818, -10.045], [4.01, 11.386, -9.975], [7.962, 5.876, -9.951], [6.059, 1.198, -9.832], [7.944, 11.182, -9.857], [1.981, 2.811, -8.138], [2.057, 8.516, -8.054], [5.988, 8.557, -7.983], [5.993, 2.919, -7.977], [3.972, 4.445, -8.055], [0.013, 4.439, -8.03], [4.01, 10.121, -7.972], [0.041, 10.017, -7.853], [8.004, 0.0, -6.003], [6.003, 7.021, -6.003], [8.004, 5.714, -6.003], [6.003, 1.308, -6.003], [4.002, 0.0, -6.003], [2.001, 7.021, -6.003], [4.002, 5.714, -6.003], [2.001, 1.308, -6.003], [8.004, 10.119, -4.002], [6.003, 8.57, -4.002], [8.004, 4.406, -4.002], [6.003, 2.857, -4.002], [4.002, 10.119, -4.002], [2.001, 8.57, -4.002], [4.002, 4.406, -4.002], [2.001, 2.857, -4.002], [8.004, 0.0, -2.001], [6.003, 7.021, -2.001], [8.004, 5.714, -2.001], [6.003, 1.308, -2.001], [4.002, 0.0, -2.001], [2.001, 7.021, -2.001], [4.002, 5.714, -2.001], [2.001, 1.308, -2.001], [8.004, 10.119, 0.0], [6.003, 8.57, 0.0], [8.004, 4.406, 0.0], [6.003, 2.857, 0.0], [4.002, 10.119, 0.0], [2.001, 8.57, 0.0], [4.002, 4.406, 0.0], [2.001, 2.857, 0.0], [8.004, 0.0, 2.001], [6.003, 7.021, 2.001], [8.004, 5.714, 2.001], [6.003, 1.308, 2.001], [4.002, 0.0, 2.001], [2.001, 7.021, 2.001], [4.002, 5.714, 2.001], [2.001, 1.308, 2.001], [8.004, 10.119, 4.002], [6.003, 8.57, 4.002], [8.004, 4.406, 4.002], [6.003, 2.857, 4.002], [4.002, 10.119, 4.002], [2.001, 8.57, 4.002], [4.002, 4.406, 4.002], [2.001, 2.857, 4.002], [8.004, 0.0, 6.003], [6.003, 7.021, 6.003], [8.004, 5.714, 6.003], [6.003, 1.308, 6.003], [4.002, 0.0, 6.003], [2.001, 7.021, 6.003], [4.002, 5.714, 6.003], [2.001, 1.308, 6.003], [4.006, 10.12, 7.928], [7.989, 4.365, 7.974], [4.009, 4.354, 7.986], [-0.006, 10.126, 8.023], [5.995, 8.599, 7.971], [2.003, 8.586, 8.016], [1.995, 2.84, 8.043], [6.005, 2.798, 8.073], [7.968, 5.737, 9.893], [4.022, 11.38, 9.912], [3.981, 5.675, 9.94], [5.974, 6.992, 9.894], [7.959, 11.466, 9.994], [1.974, 6.976, 9.955], [2.02, 1.25, 10.029], [5.988, 1.355, 10.166], [3.916, 9.986, 11.781], [7.838, 4.755, 12.035], [5.73, 8.184, 12.095], [2.166, 8.142, 12.196], [3.816, 5.076, 12.302], [7.95, 10.593, 12.32], [6.402, 2.623, 12.485], [2.27, 1.779, 12.507], [1.787, 4.434, 13.15], [7.983, 8.547, 13.624], [3.983, 11.296, 13.69], [6.24, 10.892, 13.745], [4.205, 3.265, 13.792], [4.061, 6.892, 13.77], [7.423, 6.203, 13.752], [0.111, 0.983, 13.91], [1.592, 6.72, 15.224], [5.673, 9.073, 15.298], [5.79, 5.218, 15.315], [1.738, 10.448, 15.272], [3.279, 8.659, 15.315], [5.636, 1.417, 15.387], [1.667, 2.969, 15.444], [3.27, 4.955, 15.398], [3.182, 1.14, 15.539], [0.099, 4.96, 15.974], [0.025, 8.912, 16.066], [7.931, 1.408, 16.242], [5.948, 3.283, 16.823], [5.96, 7.057, 16.81], [5.924, 10.861, 16.853], [2.672, 3.029, 17.625], [2.641, 6.828, 17.452], [2.646, 10.597, 17.485], [0.224, 3.377, 17.822], [0.245, 7.186, 17.721], [0.237, 10.99, 17.729], [4.199, 4.851, 17.734], [4.198, 8.622, 17.711], [4.168, 0.975, 17.816], [5.826, 2.929, 19.269], [5.852, 6.756, 19.252], [5.85, 10.528, 19.275], [1.836, 5.298, 19.312], [1.836, 9.097, 19.308], [1.82, 1.472, 19.37], [7.417, 4.986, 19.459], [7.434, 8.761, 19.445], [7.406, 1.145, 19.454], [4.165, 5.174, 20.172], [4.163, 8.947, 20.157], [4.154, 1.339, 20.227], [2.097, 3.289, 20.87], [2.101, 7.091, 20.862], [2.078, 10.858, 20.9], [6.813, 3.042, 21.562], [6.828, 6.858, 21.56], [6.811, 10.649, 21.581], [4.419, 3.391, 21.744], [4.434, 7.183, 21.748], [4.413, 10.958, 21.766], [0.364, 4.835, 21.75], [0.367, 8.665, 21.768], [0.359, 1.027, 21.77], [2.092, 2.986, 23.288], [2.041, 6.795, 23.244], [2.049, 10.588, 23.322], [5.988, 5.283, 23.324], [6.02, 9.065, 23.364], [6.003, 1.455, 23.311], [3.583, 5.01, 23.556], [3.577, 8.746, 23.556], [3.588, 1.138, 23.52], [0.352, 5.076, 24.144], [0.388, 8.84, 24.201], [0.353, 1.246, 24.172]]}, "structure_relaxed_in_r2scan": {"lattice_angstrom": [[8.004, 0.0, 0.0], [0.0, 11.427, 0.0], [2.726, -4.045, 41.439]], "species": ["Si", "Si", "Si", "Pt", "Pt", "Pt", "Pt", "Pt", "Si", "Pt", "Si", "Si", "Pt", "Pt", "Si", "Pt", "Pt", "Pt", "Pt", "Si", "Si", "In", "In", "In", "P", "P", "In", "P", "In", "P", "P", "P", "Ga", "Ga", "Ga", "P", "Ga", "In", "In", "In", "In", "P", "P", "P", "P", "Ga", "P", "Ga", "P", "Ga", "P", "Ga", "P", "P", "In", "P", "In", "P", "In", "P", "In", "Ga", "P", "Ga", "P", "Ga", "P", "Ga", "P", "P", "In", "P", "In", "P", "In", "P", "In", "Ga", "P", "Ga", "P", "Ga", "P", "Ga", "P", "P", "In", "P", "In", "P", "In", "P", "In", "Ga", "P", "Ga", "P", "Ga", "P", "Ga", "P", "P", "P", "P", "P", "In", "In", "In", "In", "Ga", "Ga", "Ga", "P", "Ga", "P", "P", "P", "P", "P", "In", "In", "P", "P", "In", "In", "Pt", "Pt", "Pt", "Si", "Pt", "Pt", "Si", "Pt", "Pt", "Pt", "Pt", "Pt", "Si", "Pt", "Pt", "Si", "Si", "Si", "Si", "Si", "Si", "Si", "Si", "Si", "Si", "Si", "Pt", "Pt", "Pt", "Pt", "Pt", "Pt", "Pt", "Pt", "Pt", "Pt", "Pt", "Pt", "Si", "Si", "Si", "Si", "Si", "Si", "Si", "Si", "Si", "Si", "Si", "Si", "Pt", "Pt", "Pt", "Pt", "Pt", "Pt", "Pt", "Pt", "Pt", "Pt", "Pt", "Pt", "Si", "Si", "Si", "Si", "Si", "Si"], "cartesian_positions_angstrom": [[3.608, 7.342, -16.567], [3.603, 11.117, -16.497], [3.592, 3.493, -16.486], [5.978, 7.208, -15.843], [5.978, 3.413, -15.789], [6.038, 10.988, -15.767], [1.899, 1.352, -15.672], [1.907, 5.138, -15.71], [0.396, 7.108, -15.652], [1.898, 8.983, -15.652], [0.353, 3.364, -15.479], [0.414, 10.869, -15.29], [7.625, 1.455, -14.155], [3.761, 7.14, -14.208], [5.312, 1.426, -14.152], [7.467, 5.422, -14.156], [3.766, 11.086, -14.094], [7.582, 8.938, -14.077], [3.757, 3.212, -14.099], [5.178, 9.051, -13.832], [5.226, 5.372, -13.636], [2.263, 5.249, -12.947], [2.008, 1.501, -12.771], [1.946, 8.402, -12.545], [3.986, 9.993, -11.949], [0.084, 4.654, -11.945], [6.735, 2.519, -11.848], [4.598, 4.154, -11.862], [6.887, 9.29, -11.502], [2.005, 7.131, -10.15], [1.905, 1.13, -10.193], [6.034, 7.203, -10.121], [4.05, 5.809, -10.044], [3.997, 11.397, -9.99], [7.987, 5.876, -9.946], [6.045, 1.206, -9.847], [7.915, 11.166, -9.868], [1.977, 2.808, -8.139], [2.058, 8.536, -8.031], [5.986, 8.553, -7.99], [5.992, 2.912, -7.982], [3.971, 4.438, -8.057], [0.01, 4.435, -8.03], [4.013, 10.125, -7.977], [0.033, 10.016, -7.848], [8.004, 0.0, -6.003], [6.003, 7.021, -6.003], [8.004, 5.714, -6.003], [6.003, 1.308, -6.003], [4.002, 0.0, -6.003], [2.001, 7.021, -6.003], [4.002, 5.714, -6.003], [2.001, 1.308, -6.003], [8.004, 10.119, -4.002], [6.003, 8.57, -4.002], [8.004, 4.406, -4.002], [6.003, 2.857, -4.002], [4.002, 10.119, -4.002], [2.001, 8.57, -4.002], [4.002, 4.406, -4.002], [2.001, 2.857, -4.002], [8.004, 0.0, -2.001], [6.003, 7.021, -2.001], [8.004, 5.714, -2.001], [6.003, 1.308, -2.001], [4.002, 0.0, -2.001], [2.001, 7.021, -2.001], [4.002, 5.714, -2.001], [2.001, 1.308, -2.001], [8.004, 10.119, 0.0], [6.003, 8.57, 0.0], [8.004, 4.406, 0.0], [6.003, 2.857, 0.0], [4.002, 10.119, 0.0], [2.001, 8.57, 0.0], [4.002, 4.406, 0.0], [2.001, 2.857, 0.0], [8.004, 0.0, 2.001], [6.003, 7.021, 2.001], [8.004, 5.714, 2.001], [6.003, 1.308, 2.001], [4.002, 0.0, 2.001], [2.001, 7.021, 2.001], [4.002, 5.714, 2.001], [2.001, 1.308, 2.001], [8.004, 10.119, 4.002], [6.003, 8.57, 4.002], [8.004, 4.406, 4.002], [6.003, 2.857, 4.002], [4.002, 10.119, 4.002], [2.001, 8.57, 4.002], [4.002, 4.406, 4.002], [2.001, 2.857, 4.002], [8.004, 0.0, 6.003], [6.003, 7.021, 6.003], [8.004, 5.714, 6.003], [6.003, 1.308, 6.003], [4.002, 0.0, 6.003], [2.001, 7.021, 6.003], [4.002, 5.714, 6.003], [2.001, 1.308, 6.003], [4.0, 10.117, 7.932], [7.981, 4.363, 7.964], [3.996, 4.349, 7.984], [-0.019, 10.12, 8.02], [5.983, 8.594, 7.972], [1.993, 8.585, 8.012], [1.985, 2.842, 8.037], [5.998, 2.804, 8.065], [7.932, 5.744, 9.867], [4.032, 11.402, 9.899], [3.947, 5.659, 9.946], [5.932, 6.987, 9.895], [7.964, 11.45, 9.996], [1.946, 6.97, 9.953], [2.02, 1.245, 10.014], [5.995, 1.364, 10.163], [3.95, 9.987, 11.744], [7.743, 4.743, 12.004], [5.686, 8.107, 12.138], [2.165, 8.173, 12.176], [3.676, 5.035, 12.32], [7.937, 10.555, 12.325], [6.294, 2.64, 12.482], [2.238, 1.686, 12.501], [1.655, 4.304, 13.156], [7.976, 8.502, 13.666], [3.963, 11.207, 13.741], [6.22, 10.875, 13.732], [4.092, 3.22, 13.855], [3.973, 6.862, 13.786], [7.437, 6.153, 13.755], [0.048, 0.98, 13.895], [1.629, 6.715, 15.3], [5.65, 9.075, 15.319], [5.778, 5.23, 15.352], [1.721, 10.487, 15.349], [3.27, 8.732, 15.21], [5.647, 1.422, 15.416], [1.67, 2.964, 15.486], [3.29, 4.978, 15.377], [3.206, 1.164, 15.52], [0.077, 5.005, 16.032], [-0.016, 8.974, 16.094], [7.94, 1.419, 16.231], [5.93, 3.299, 16.853], [5.94, 7.07, 16.821], [5.921, 10.87, 16.871], [2.676, 3.039, 17.642], [2.644, 6.851, 17.5], [2.648, 10.625, 17.523], [0.238, 3.383, 17.831], [0.241, 7.217, 17.712], [0.235, 11.023, 17.743], [4.19, 4.867, 17.765], [4.194, 8.651, 17.726], [4.173, 1.011, 17.828], [5.858, 2.949, 19.294], [5.875, 6.762, 19.25], [5.878, 10.543, 19.286], [1.85, 5.313, 19.342], [1.848, 9.107, 19.32], [1.851, 1.488, 19.4], [7.433, 4.98, 19.486], [7.443, 8.759, 19.466], [7.428, 1.154, 19.484], [4.189, 5.193, 20.188], [4.189, 8.963, 20.159], [4.192, 1.355, 20.231], [2.128, 3.315, 20.897], [2.125, 7.121, 20.876], [2.118, 10.884, 20.894], [6.858, 3.06, 21.587], [6.851, 6.875, 21.572], [6.851, 10.667, 21.603], [4.466, 3.392, 21.75], [4.47, 7.181, 21.749], [4.468, 10.966, 21.762], [0.398, 4.876, 21.768], [0.387, 8.686, 21.768], [0.392, 1.064, 21.778], [2.149, 3.011, 23.278], [2.103, 6.82, 23.239], [2.108, 10.608, 23.267], [6.048, 5.298, 23.353], [6.066, 9.068, 23.392], [6.053, 1.474, 23.332], [3.641, 5.024, 23.574], [3.633, 8.769, 23.576], [3.642, 1.139, 23.537], [0.427, 5.066, 24.172], [0.469, 8.843, 24.186], [0.411, 1.239, 24.179]]}}, {"contact_face": "(010)", "contact_strains_percent": [1.8, 0.9], "area_angstrom2": 68.6, "formula": "Ga18In21P38Pt39Si34", "electron_barrier_eV": 0.63, "hole_barrier_eV": 1.1, "interface_energy_J_per_m2": 1.06, "k_mesh": [6, 2, 1], "largest_force_eV_per_angstrom": 0.054, "relaxation_settled": true, "thickest_mixed_layer_angstrom": 1.3, "contact_atoms": 73, "contact_atoms_over_3.6_angstrom_from_the_semiconductors": 49, "structure_from_the_learned_potential": {"lattice_angstrom": [[0.0, 5.714, 0.0], [-12.006, 0.0, 0.0], [3.564, -0.461, 41.98]], "species": ["Pt", "Pt", "Si", "Si", "Pt", "Si", "Si", "Pt", "Pt", "Pt", "Pt", "Si", "Pt", "P", "In", "In", "Si", "Pt", "P", "P", "In", "P", "P", "Ga", "Ga", "P", "Ga", "In", "In", "P", "In", "P", "P", "Ga", "P", "Ga", "P", "Ga", "P", "P", "In", "P", "In", "P", "In", "Ga", "P", "Ga", "P", "Ga", "P", "P", "In", "P", "In", "P", "In", "Ga", "P", "Ga", "P", "Ga", "P", "P", "In", "P", "In", "P", "In", "Ga", "P", "Ga", "P", "Ga", "P", "P", "P", "P", "In", "In", "In", "Ga", "Ga", "Ga", "P", "P", "P", "P", "In", "Pt", "In", "In", "Pt", "P", "Si", "Si", "Si", "Pt", "Pt", "Pt", "Si", "Pt", "Pt", "Si", "Pt", "Si", "Si", "Si", "Pt", "Pt", "Si", "Si", "Pt", "Pt", "Pt", "Pt", "Si", "Si", "Pt", "Pt", "Si", "Si", "Si", "Si", "Pt", "Pt", "Si", "Si", "Pt", "Pt", "Pt", "Pt", "Si", "Si", "Pt", "Pt", "Si", "Si", "Si", "Si", "Pt", "Pt", "Si", "Si", "Pt", "Pt", "Pt", "Pt", "Si", "Si"], "cartesian_positions_angstrom": [[-9.265, 4.133, -15.614], [-2.651, 1.175, -15.484], [-4.909, 0.287, -15.434], [-7.142, 2.995, -15.408], [-3.179, 4.046, -15.249], [-0.993, 2.979, -15.202], [-11.084, 0.285, -15.268], [-8.834, 1.245, -15.167], [-5.709, 4.199, -14.036], [-11.456, 4.099, -13.844], [-6.395, 1.298, -13.823], [-7.932, 5.147, -13.787], [-0.554, 1.161, -13.5], [-2.703, 5.341, -13.165], [-3.892, 2.368, -13.079], [-10.036, 2.0, -12.733], [-0.832, 4.532, -12.033], [-4.75, 5.727, -11.906], [-8.942, 4.37, -11.938], [-1.681, 2.395, -11.779], [-6.521, 3.43, -11.594], [-6.207, 1.175, -10.344], [-10.161, 1.349, -10.157], [-8.279, 5.697, -9.99], [-0.045, 5.648, -9.995], [-1.872, 1.443, -9.821], [-3.725, 5.716, -9.806], [-6.021, 2.707, -8.154], [-10.014, 2.813, -8.07], [-7.996, 4.362, -8.029], [-1.952, 3.002, -7.86], [-11.943, 4.444, -7.966], [-4.052, 4.377, -7.948], [-8.004, 0.0, -6.003], [-10.005, 1.308, -6.003], [-4.002, 0.0, -6.003], [-6.003, 1.308, -6.003], [0.0, 0.0, -6.003], [-2.001, 1.308, -6.003], [-8.004, 4.406, -4.002], [-10.005, 2.857, -4.002], [-4.002, 4.406, -4.002], [-6.003, 2.857, -4.002], [0.0, 4.406, -4.002], [-2.001, 2.857, -4.002], [-8.004, 0.0, -2.001], [-10.005, 1.308, -2.001], [-4.002, 0.0, -2.001], [-6.003, 1.308, -2.001], [0.0, 0.0, -2.001], [-2.001, 1.308, -2.001], [-8.004, 4.406, 0.0], [-10.005, 2.857, 0.0], [-4.002, 4.406, 0.0], [-6.003, 2.857, 0.0], [0.0, 4.406, 0.0], [-2.001, 2.857, 0.0], [-8.004, 0.0, 2.001], [-10.005, 1.308, 2.001], [-4.002, 0.0, 2.001], [-6.003, 1.308, 2.001], [0.0, 0.0, 2.001], [-2.001, 1.308, 2.001], [-8.004, 4.406, 4.002], [-10.005, 2.857, 4.002], [-4.002, 4.406, 4.002], [-6.003, 2.857, 4.002], [0.0, 4.406, 4.002], [-2.001, 2.857, 4.002], [-8.004, 0.0, 6.003], [-10.005, 1.308, 6.003], [-4.002, 0.0, 6.003], [-6.003, 1.308, 6.003], [0.0, 0.0, 6.003], [-2.001, 1.308, 6.003], [-7.96, 4.384, 7.921], [-4.02, 4.356, 7.962], [-0.039, 4.38, 7.983], [-9.989, 2.922, 7.951], [-2.031, 2.804, 8.074], [-5.994, 2.782, 8.112], [-7.987, 5.737, 9.808], [-11.9, 5.772, 9.838], [-4.196, 5.67, 9.912], [-9.95, 1.348, 9.918], [-2.139, 1.203, 10.126], [-6.069, 1.359, 10.26], [-4.904, 4.248, 11.78], [-7.557, 4.681, 12.134], [-0.839, 0.287, 12.066], [-3.043, 2.502, 12.141], [-10.356, 1.89, 12.383], [-5.211, 0.87, 12.576], [-11.832, 4.113, 12.91], [-4.266, 4.728, 13.982], [-0.556, 1.594, 14.121], [-6.502, 1.933, 14.182], [-1.839, 3.67, 14.283], [-8.764, 0.906, 14.351], [-2.83, 0.841, 14.379], [-10.329, 4.736, 14.472], [-8.119, 3.748, 14.518], [-5.607, 3.743, 15.74], [-3.402, 2.702, 15.93], [-11.166, 0.826, 15.966], [-7.331, 5.557, 15.97], [-1.427, 5.486, 16.034], [-9.54, 2.597, 16.026], [-5.106, 0.885, 16.118], [-11.755, 3.692, 16.246], [-0.48, 1.815, 17.796], [-6.455, 1.853, 17.794], [-8.775, 0.812, 17.806], [-2.77, 0.787, 17.832], [-8.057, 3.669, 17.653], [-2.112, 3.643, 17.814], [-10.357, 4.707, 17.853], [-4.405, 4.683, 17.687], [-11.09, 0.878, 19.567], [-5.098, 0.865, 19.604], [-9.429, 2.687, 19.511], [-3.49, 2.676, 19.551], [-7.383, 5.534, 19.544], [-1.384, 5.534, 19.574], [-11.753, 3.729, 19.599], [-5.778, 3.728, 19.459], [-0.472, 1.848, 21.32], [-6.466, 1.848, 21.341], [-8.751, 0.801, 21.325], [-2.764, 0.793, 21.338], [-8.074, 3.658, 21.301], [-2.099, 3.654, 21.315], [-10.368, 4.695, 21.343], [-4.411, 4.688, 21.286], [-11.093, 0.867, 23.052], [-5.094, 0.878, 23.118], [-9.438, 2.676, 23.108], [-3.442, 2.693, 23.114], [-7.38, 5.51, 23.084], [-1.358, 5.515, 23.073], [-11.757, 3.718, 23.098], [-5.757, 3.722, 23.068], [-0.381, 1.894, 24.893], [-6.485, 1.768, 24.93], [-8.775, 0.763, 24.792], [-2.745, 0.832, 24.792], [-8.126, 3.612, 24.936], [-2.056, 3.667, 24.914], [-10.385, 4.626, 24.913], [-4.354, 4.763, 24.778]]}, "structure_relaxed_in_r2scan": {"lattice_angstrom": [[0.0, 5.714, 0.0], [-12.006, 0.0, 0.0], [3.539, -0.417, 41.987]], "species": ["Pt", "Pt", "Si", "Si", "Pt", "Si", "Si", "Pt", "Pt", "Pt", "Pt", "Si", "Pt", "P", "In", "In", "Si", "Pt", "P", "P", "In", "P", "P", "Ga", "Ga", "P", "Ga", "In", "In", "P", "In", "P", "P", "Ga", "P", "Ga", "P", "Ga", "P", "P", "In", "P", "In", "P", "In", "Ga", "P", "Ga", "P", "Ga", "P", "P", "In", "P", "In", "P", "In", "Ga", "P", "Ga", "P", "Ga", "P", "P", "In", "P", "In", "P", "In", "Ga", "P", "Ga", "P", "Ga", "P", "P", "P", "P", "In", "In", "In", "Ga", "Ga", "Ga", "P", "P", "P", "P", "In", "Pt", "In", "In", "Pt", "P", "Si", "Si", "Si", "Pt", "Pt", "Pt", "Si", "Pt", "Pt", "Si", "Pt", "Si", "Si", "Si", "Pt", "Pt", "Si", "Si", "Pt", "Pt", "Pt", "Pt", "Si", "Si", "Pt", "Pt", "Si", "Si", "Si", "Si", "Pt", "Pt", "Si", "Si", "Pt", "Pt", "Pt", "Pt", "Si", "Si", "Pt", "Pt", "Si", "Si", "Si", "Si", "Pt", "Pt", "Si", "Si", "Pt", "Pt", "Pt", "Pt", "Si", "Si"], "cartesian_positions_angstrom": [[-9.236, 4.127, -15.609], [-2.632, 1.161, -15.466], [-4.874, 0.23, -15.452], [-7.13, 2.996, -15.463], [-3.177, 4.038, -15.286], [-0.988, 2.958, -15.273], [-11.05, 0.287, -15.299], [-8.829, 1.236, -15.189], [-5.732, 4.148, -14.033], [-11.499, 4.103, -13.909], [-6.377, 1.256, -13.931], [-7.942, 5.135, -13.764], [-0.449, 1.169, -13.55], [-2.739, 5.325, -13.2], [-3.873, 2.3, -13.136], [-10.004, 2.056, -12.726], [-0.859, 4.539, -12.073], [-4.763, 5.687, -11.927], [-8.82, 4.314, -11.872], [-1.641, 2.386, -11.812], [-6.39, 3.432, -11.531], [-6.193, 1.179, -10.291], [-10.18, 1.335, -10.164], [-8.281, 5.712, -9.958], [-0.079, 5.631, -10.008], [-1.901, 1.449, -9.844], [-3.798, 5.773, -9.781], [-6.029, 2.719, -8.133], [-10.037, 2.808, -8.086], [-8.018, 4.353, -8.009], [-1.965, 2.989, -7.876], [-11.965, 4.443, -7.962], [-4.059, 4.376, -7.944], [-8.004, 0.0, -6.003], [-10.005, 1.308, -6.003], [-4.002, 0.0, -6.003], [-6.003, 1.308, -6.003], [0.0, 0.0, -6.003], [-2.001, 1.308, -6.003], [-8.004, 4.406, -4.002], [-10.005, 2.857, -4.002], [-4.002, 4.406, -4.002], [-6.003, 2.857, -4.002], [0.0, 4.406, -4.002], [-2.001, 2.857, -4.002], [-8.004, 0.0, -2.001], [-10.005, 1.308, -2.001], [-4.002, 0.0, -2.001], [-6.003, 1.308, -2.001], [0.0, 0.0, -2.001], [-2.001, 1.308, -2.001], [-8.004, 4.406, 0.0], [-10.005, 2.857, 0.0], [-4.002, 4.406, 0.0], [-6.003, 2.857, 0.0], [0.0, 4.406, 0.0], [-2.001, 2.857, 0.0], [-8.004, 0.0, 2.001], [-10.005, 1.308, 2.001], [-4.002, 0.0, 2.001], [-6.003, 1.308, 2.001], [0.0, 0.0, 2.001], [-2.001, 1.308, 2.001], [-8.004, 4.406, 4.002], [-10.005, 2.857, 4.002], [-4.002, 4.406, 4.002], [-6.003, 2.857, 4.002], [0.0, 4.406, 4.002], [-2.001, 2.857, 4.002], [-8.004, 0.0, 6.003], [-10.005, 1.308, 6.003], [-4.002, 0.0, 6.003], [-6.003, 1.308, 6.003], [0.0, 0.0, 6.003], [-2.001, 1.308, 6.003], [-7.965, 4.387, 7.914], [-4.017, 4.334, 7.954], [-0.045, 4.378, 7.982], [-9.993, 2.927, 7.952], [-2.02, 2.784, 8.094], [-6.009, 2.782, 8.118], [-7.989, 5.733, 9.807], [-11.86, 5.772, 9.844], [-4.191, 5.657, 9.9], [-9.926, 1.365, 9.913], [-2.153, 1.187, 10.136], [-6.051, 1.338, 10.25], [-4.902, 4.287, 11.802], [-7.596, 4.601, 12.098], [-0.848, 0.266, 12.047], [-3.056, 2.504, 12.116], [-10.386, 1.813, 12.39], [-5.216, 0.868, 12.625], [-11.856, 4.093, 12.866], [-4.243, 4.703, 13.998], [-0.553, 1.593, 14.082], [-6.481, 1.946, 14.239], [-1.87, 3.649, 14.284], [-8.686, 0.883, 14.311], [-2.854, 0.858, 14.384], [-10.328, 4.744, 14.395], [-8.145, 3.738, 14.511], [-5.622, 3.774, 15.754], [-3.419, 2.707, 15.948], [-11.15, 0.8, 15.963], [-7.345, 5.572, 16.005], [-1.414, 5.476, 16.005], [-9.514, 2.573, 16.033], [-5.125, 0.921, 16.148], [-11.725, 3.674, 16.2], [-0.456, 1.829, 17.787], [-6.47, 1.872, 17.829], [-8.786, 0.809, 17.838], [-2.74, 0.792, 17.794], [-8.051, 3.677, 17.676], [-2.101, 3.646, 17.782], [-10.366, 4.719, 17.833], [-4.395, 4.712, 17.686], [-11.096, 0.894, 19.578], [-5.094, 0.89, 19.612], [-9.426, 2.691, 19.511], [-3.464, 2.684, 19.535], [-7.384, 5.523, 19.547], [-1.388, 5.538, 19.552], [-11.746, 3.745, 19.582], [-5.757, 3.745, 19.466], [-0.468, 1.867, 21.325], [-6.446, 1.872, 21.351], [-8.739, 0.798, 21.323], [-2.762, 0.794, 21.326], [-8.073, 3.653, 21.302], [-2.085, 3.66, 21.296], [-10.376, 4.71, 21.338], [-4.401, 4.706, 21.281], [-11.109, 0.897, 23.049], [-5.092, 0.9, 23.122], [-9.431, 2.685, 23.112], [-3.418, 2.682, 23.099], [-7.382, 5.515, 23.088], [-1.376, 5.518, 23.074], [-11.736, 3.748, 23.094], [-5.732, 3.745, 23.062], [-0.392, 1.89, 24.889], [-6.493, 1.791, 24.924], [-8.784, 0.771, 24.794], [-2.752, 0.83, 24.819], [-8.109, 3.633, 24.921], [-2.04, 3.672, 24.881], [-10.373, 4.652, 24.906], [-4.347, 4.768, 24.769]]}}], "notes_on_the_results": {"notes": ["the search could add or remove atoms at the chemical potentials given, as if from a reservoir, and the interface energy includes what that gained; had the two crystals been their only source, with pure elements left over or the alloy's proportions shifted, the same cells would give 1.32 J/m², or less if those elements reacted in turn"]}, "run_times": ["structure search with the learned potential PET-MAD, 4 runs (87 to 193 atoms): 536 to 730 s each on 16 vCPUs (AMD EPYC).", "r²SCAN relaxation in our DFT code, 3 runs (87 to 193 atoms): 63 to 309 s each on 16 vCPUs (AMD EPYC, Intel Xeon).", "r²SCAN single point in our DFT code (87 atoms): 187 s on 16 vCPUs (AMD EPYC).", "r²SCAN single point in our DFT code, 2 runs (150 to 193 atoms): 169 to 374 s each on 16 vCPUs (AMD EPYC, Intel Xeon)."]}